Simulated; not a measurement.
{"formula": "MgAlVS4", "space_group": "Imma", "property": "electric field gradients and quadrupole couplings", "method": {"name": "r²SCAN", "program": "dft", "known_error": "In our tests on 74 crystals, none a known magnet or with a U, 83 quadrupole couplings lay typically 10% from the measured ones, but small ones can be far off, and in four salts with nearly degenerate d orbitals Fe's Mössbauer splittings were mostly 1.6 to 3 times too large."}, "notes": ["The gradients are for atoms at rest. Vzz is the tensor's principal value of largest size. A coupling is the size of eQVzz/h, for the isotope's tabulated quadrupole moment Q (Stone, IAEA, INDC(NDS)-0833, 2021). A site's number counts its element's sites in the structure's order.", "The gradients are those of the magnetic state, whose order, uneven filling of the orbitals or slight distortion can give a site a gradient or an asymmetry that the structure's symmetry forbids. Where it makes a site's atoms differ, the largest is given. An NQR line leaves out the hyperfine field of that order, which would split it.", "The remaining notes are on the crystal's structure and ground state.", "r²SCAN can choose the wrong magnetic order, or give one to a crystal that really has none."], "caution": "The crystal's structure or ground state is in some doubt; see the notes after the results.", "values": {"sites": {"Mg": {"Vzz_1e21_V_per_m2": 0.58, "asymmetry": 0.3, "isotope": "25Mg", "quadrupole_coupling_size_MHz": 2.78, "highest_NQR_line_MHz": 0.821}, "Al": {"Vzz_1e21_V_per_m2": 0.75, "asymmetry": 0.49, "Vzz_axis": "towards a neighbouring S", "isotope": "27Al", "quadrupole_coupling_size_MHz": 2.65, "highest_NQR_line_MHz": 0.763}, "V": {"Vzz_1e21_V_per_m2": -8.77, "asymmetry": 0.27, "isotope": "51V", "quadrupole_coupling_size_MHz": 11.0, "highest_NQR_line_MHz": 2.35}, "S1": {"Vzz_1e21_V_per_m2": -1.79, "asymmetry": 0.4, "isotope": "33S", "quadrupole_coupling_size_MHz": 3.01, "highest_NQR_line_MHz": 1.55}, "S2": {"Vzz_1e21_V_per_m2": 1.14, "asymmetry": 0.77, "isotope": "33S", "quadrupole_coupling_size_MHz": 1.91, "highest_NQR_line_MHz": 1.05}}}, "structure": {"cell": {"a": 7.127, "b": 7.147, "c": 10.489}, "sites": [["Mg", "4e", 0, 0.25, 0.6221], ["Al", "4a", 0, 0, 0], ["V", "4c", 0.25, 0.25, 0.25], ["S", "8h", 0, 0.0161, 0.2329], ["S", "8i", 0.2269, 0.25, 0.0132]], "relaxed_in": "r²SCAN", "starting_structure": "a calculated one from the Alexandria database"}, "ground_state": {"method": "r²SCAN", "program": "dft", "energy_above_hull_meV_per_atom": 38, "magnetic_order": "antiferromagnetic"}, "notes_on_the_results": {"notes": ["By Löwdin's projections, Al's p orbital along the axis of Vzz holds 0.56 electrons, and the two across it 0.57 each on average. These counts move charge from anions to cations, so they compare only between sites with like neighbours, and to about 0.03 electron. In our tests an imbalance of under 0.2 electron followed the gradient poorly.", "The remaining notes are on the crystal's structure and ground state.", "In rougher runs, whose k-points may differ, another magnetic order lies only 3.7 meV per V above the one that is given, and has a gap in r²SCAN that is about 0.3 eV wider.", "Calculated moments can open a gap as narrow as this crystal's in one that is really a metal, as r²SCAN's do in TaSe₂, though a real gap may also be wider."]}, "run_times": {"this_property": ["r²SCAN single point with electric field gradients (28 atoms, 192 k-points, spin-polarised): 52 s on 16 vCPUs (AMD EPYC).", "r²SCAN single point (28 atoms, 192 k-points, spin-polarised): 42 s on 16 vCPUs (AMD EPYC).", "Together these used 25 vCPU-minutes."]}}